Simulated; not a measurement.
{"formula": "KLi2BO3", "space_group": "Pnma", "property": "large polarons", "method": {"name": "r²SCAN, by Fröhlich's model and Feynman's solution of it, from the band masses, the Born charges and the vibrations at Γ", "program": "dft", "known_error": "In our tests on six simple semiconductors and halides, the electrons' coupling lay within 20% of the value that follows from measurements in five (listed by Devreese, arXiv:cond-mat/0004497) and was half of it in CuCl (whose measured phonon we took from memory), and holes, edges of d or f bands and compounds of Pb, Bi or Po weren't tested."}, "notes": ["Masses are in electron masses, at the polar phonons' energy from each band edge, and α is the Fröhlich coupling. The model leaves out short-range forces, which can trap a carrier whatever its α.", "Here k is in the reciprocal vectors of the cell that is given.", "The remaining notes are on the crystal's structure and ground state.", "The gap in r²SCAN is typically 20 to 30% too narrow, by our tests."], "caution": "Some of these results are doubtful; see the notes after them.", "structure": {"cell": {"a": 7.924, "b": 6.382, "c": 6.433}, "sites": [["K", "4c", 0.0061, 0.25, 0.1042], ["Li", "8d", 0.1402, 0.0398, 0.5344], ["B", "4c", 0.3454, 0.25, 0.8292], ["O", "4c", 0.4621, 0.25, 0.9924], ["O", "8d", 0.2111, 0.5597, 0.2571]], "relaxed_in": "r²SCAN", "starting_structure": "a measured one from the Crystallography Open Database"}, "values": {"electron_frohlich_coupling": 4.67, "electron_polaron_binding_meV": 203, "electron_polaron_mass_m_e": 1.9, "hole_frohlich_coupling": 21.2, "hole_polaron_binding_meV": null, "hole_polaron_mass_m_e": null, "mean_longitudinal_polar_phonon_meV": 41}, "ground_state": {"method": "r²SCAN", "program": "dft", "energy_above_hull_meV_per_atom": 0, "magnetic_order": "none"}, "notes_on_the_results": {"notes": ["ε∞ is 2.42 and ε₀ is 8.74, and 1/ε∞ − 1/ε₀, as a mean over directions, is 0.300. The longitudinal polar modes that screen most lie between 14 and 163 meV. One mean stands for them only roughly.", "Electrons, at Γ: the conductivity mass is 0.58, and α uses ⟨√m⟩² = 0.58. Summed over the polar modes, α is 4.67, and with a mean phonon of 41 meV the length √(ħ/2mω) is 12.7 Å. The polaron is bound by 203 meV, and its mass is 1.9.", "Holes, at a point near k = (0.33, 0, 0): the conductivity mass is 7.5, and α uses ⟨√m⟩² = 11, over 2 bands. Summed over the polar modes, α is 21.21, and with a mean phonon of 39 meV the length √(ħ/2mω) is 2.9 Å. The polaron is bound by 1990 meV, and its mass is 150000. With the band's anisotropy, the coupling is taken to add to the polaron's mass as α = 31.73 would in a round band. The bands' mixing, which is left out, would make the polaron heavier. By direction and band, the masses run from about 2.7 to 50 or more, so one mass stands for them only roughly. The polaron's binding and mass count as no value, since so strongly coupled a carrier may well trap itself and hop, which a large polaron's model doesn't describe."]}, "run_times": {"this_property": ["r²SCAN DFPT Γ-point phonons, permittivity and Born charges with their ground state (28 atoms, 36 k-points): 5.2 min on 16 vCPUs (AMD EPYC).", "r²SCAN single point with band energies, 2 runs (28 atoms, 36 k-points): 11 s (bands at 56 k-points) and 13 s (bands at 99 k-points) on 16 vCPUs (AMD EPYC).", "r²SCAN single point with band energies (28 atoms, 36 k-points, bands at 1 k-point): 10 s on 4 vCPUs (AMD EPYC).", "Together these used 91 vCPU-minutes."]}}